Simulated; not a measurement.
{"formula": "ZrNbO4", "space_group": "I4_1md", "property": "surface energy and work function", "of": {"face": "(1 0 0)", "termination": "O, with ZrNbO2 at 1.35 Å beneath it as cut"}, "method": {"name": "r²SCAN on a slab", "program": "dft", "known_error": "In our r²SCAN tests on four faces of Fe and Ni, work functions were 0.25 to 1.0 eV too low, and Fe's mean surface energy matched measurement; other magnets' are untested."}, "notes": ["The slab was started in the crystal's magnetic order, and no other was tried at the face.", "The surface stress is rough: in our test on one face of a metal, it went from 0.8 to 1.9 N/m with the mesh and the thickness.", "The moments are sizes, for each element's outermost atoms, however deep those lie. Each is within a sphere whose radius is about 0.4 of its atom's shortest bond, so a change in that bond at the face changes the value by that alone.", "The cut breaks 4.6 Nb–O (2.05 Å) and 4.6 Zr–O (2.09 Å) bonds per nm², for the two new faces together.", "The slab is bare and stoichiometric. A learned potential (PET-OMat) chose its cut and starting positions, from which r²SCAN relaxed it. A reconstruction may have been missed, and no other thickness was tried.", "The remaining notes are on the crystal's structure and ground state.", "Without a U, r²SCAN can turn an insulating oxide or halide with moments into a metal.", "r²SCAN can give a metal moments that are too large, or that the real one lacks, and can choose the wrong order."], "structure": {"cell": {"a": 6.839, "c": 6.364}, "sites": [["Zr", "4a", 0, 0, 0], ["Nb", "4a", 0, 0, 0.4985], ["O", "8b", 0, 0.2996, 0.5155], ["O", "8b", 0, 0.305, 0.0009]], "relaxed_in": "r²SCAN", "starting_structure": "a calculated one from the Alexandria database", "slab": {"atoms": 36, "thickness_A": 10.3, "surface_cell": {"a": 6.36, "b": 6.84, "gamma": 90.0}}}, "values": {"surface_energy_J_per_m2": 0.87, "work_function_eV": 3.91, "tensile_surface_stress_averaged_over_directions_N_per_m": 1.1, "outer_atoms_move_out_from_slab_middle_A": {"O": -0.08}, "moment_within_spheres_of_topmost_atoms_μB": {"Nb": {"least": 0.09, "greatest": 0.55}}, "their_moment_within_spheres_in_the_crystal_μB": {"Nb": 0.47}}, "ground_state": {"method": "r²SCAN", "program": "dft", "energy_above_hull_meV_per_atom": 95, "magnetic_order": "ferromagnetic"}, "notes_on_the_results": {"notes": ["The remaining notes are on the crystal's structure and ground state.", "Another structure of this formula, one from the Materials Project in space group C2/c, lies 15 meV per atom below the crystal."]}, "run_times": {"this_property": ["The learned potential PET-OMat, first guess at the structure, which DFT may not use (12 atoms): 5 s on 4 vCPUs (AMD EPYC).", "The learned potential PET-OMat, screening and relaxations of candidate slabs, 3 runs (at most 96 atoms): from 51 s (1 face) to 4.4 min (13 faces) on 16 vCPUs (Intel Xeon), summing to 7.6 min.", "r²SCAN relaxation in a fixed cell, 5 runs (spin-polarised, cell with vacuum): from 69 s (36 atoms, 49 k-points, 7 steps) to 26 min (72 atoms, 28 k-points, 24 steps) on 16 vCPUs, summing to 43 min.", "r²SCAN single point, 8 runs (spin-polarised): from 28 s (12 atoms, 1,400 k-points) to 7.2 min (72 atoms, 50 k-points, cell with vacuum) on 16 vCPUs, summing to 19 min.", "Together these used 18 vCPU-hours.", "These runs were for 4 cuts of its faces together."]}}